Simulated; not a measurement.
{"material": "amorphous Ta₅₁Ba₂₅Si₁₇Zr₇ oxide", "family": "optical oxide films and glasses", "design": {"base": "Ta", "second": "Si", "second_percent": 17, "third": "Ba", "third_percent": 25, "fourth": "Zr", "fourth_percent": 7}, "nominal_atomic_percent": {"Ba": 8.32, "O": 66.72, "Si": 5.66, "Ta": 16.97, "Zr": 2.33}, "method": "The learned potential PET-MAD-S 1.6 cooled 6 melts of about 99 atoms (starting temperature 4300 to 4500 K) at 94 to 99 K/ps, with its pressure corrected to DFT's, to 45% of their starting temperature, and then to 300 K in a few ps. r²SCAN+rVV10 then relaxed each glass's atoms and volume at 0 K. Springs kept the hot anions from pairing. So fast a quench leaves more disorder than a real glass has, and the composition may really crystallise or unmix. VASP then calculated the cells in r²SCAN+rVV10 at one k-point, without spin. A learned potential proposes how the ions follow a strain or a field, and directions in which it slides are pinned. That can leave one cell's modulus a fifth too high. The moduli are Voigt's averages, an upper bound. Neighbours are counted within 1.32 times the cation's usual distance to its three nearest anions, and their means are over the cations. The mean bond length averages each kind of bond's median. The formation energy is from the elements' crystals and molecules, with no correction. The electrons' responses are plain r²SCAN's. The spectrum is of independent electrons on a finer mesh, with the empty bands raised by HSE06's shift. Tauc's line is fitted where α is 30,000 to 200,000 per cm, and no gap is given where it ends well below the cells' lowest transitions. The index is at 633 nm, from ε∞ in a finite field, with that spectrum's dispersion.", "check_against_measurements": {"summary": "Against measurements on dense films and bulk glasses of oxides and oxynitrides, this method's mean error, and its root-mean-square error in a change, were: density 1% low and 5% (45 cases); Young's modulus 18% low and 21% (29 cases); index 1% high and 3% (34 cases); dielectric constant κ 3% low and 37% (76 cases); Tauc gap 13% low and 23% (31 cases, and 1 with no value). Over amorphous materials of all sorts, they were 1% high and 2% for 50 bond lengths, and 1% high and 13% for 53 coordination numbers. No formation energy or thermal conductivity was compared.", "properties": {"density": {"bar": "met", "least_change_taken_as_resolved": "12%"}, "Young's modulus": {"bar": "missed, with an error in a change of 21% (23% among films), against a bar of 11% and 64% for predicting no change", "least_change_taken_as_resolved": "26%"}, "refractive index": {"bar": "missed, with an error in a change of 4.1% among films, against a bar of 3.5% and 19% for predicting no change", "least_change_taken_as_resolved": "7%"}, "dielectric constant κ": {"bar": "missed, with an error in a change of 37% (45% among films), against a bar of 15% and 90% for predicting no change", "least_change_taken_as_resolved": "57%"}, "Tauc gap": {"bar": "missed, with an error in a change of 23%, against a bar of 9% and 39% for predicting no change", "least_change_taken_as_resolved": "26%"}, "mean bond length": {"bar": "missed, with an error in a change of 2.7% among films, against a bar of 2% and 22% for predicting no change", "least_change_taken_as_resolved": "4%"}, "mean coordination number": {"bar": "missed, with an error in a change of 13% (15% among films), against a bar of 10% and 69% for predicting no change", "least_change_taken_as_resolved": "17%"}}}, "density_g_per_cm3": {"mean": 6.242, "standard_error": 0.079, "cells": 6}, "youngs_modulus_gpa": {"mean": 71.019, "standard_error": 2.779, "cells": 6}, "refractive_index": {"mean": 1.917, "standard_error": 0.014, "cells": 4}, "static_dielectric_constant": {"mean": 14.336, "standard_error": 0.682, "cells": 4}, "tauc_gap_ev": {"mean": 5.036, "standard_error": 0.084, "cells": 4}, "mean_coordination": {"mean": 6.005, "standard_error": 0.065, "cells": 6}, "mean_bond_length_angstrom": {"mean": 2.221, "standard_error": 0.005, "cells": 6}, "formation_energy_ev_per_atom": {"mean": -3.179, "standard_error": 0.012, "cells": 6}, "neighbours": {"Ba": {"O": {"number": 8.082, "median_distance_angstrom": 2.801}}, "O": {"Ba": {"number": 1.003, "median_distance_angstrom": 2.801}, "Si": {"number": 0.344, "median_distance_angstrom": 1.63}, "Ta": {"number": 1.433, "median_distance_angstrom": 1.974}, "Zr": {"number": 0.215, "median_distance_angstrom": 2.112}}, "Si": {"O": {"number": 4.0, "median_distance_angstrom": 1.63}}, "Ta": {"O": {"number": 5.66, "median_distance_angstrom": 1.974}}, "Zr": {"O": {"number": 6.071, "median_distance_angstrom": 2.112}}}, "spectrum": {"note": "Near and below the gap it includes the defect states that so fast a quench leaves.", "photon_energy_ev": [4.0, 4.5, 5.0, 5.5, 6.0, 6.5, 7.0, 7.5, 8.0], "epsilon_2": [0.0, 0.0, 0.036, 0.388, 1.554, 2.72, 3.766, 4.111, 3.881]}, "notes_on_the_results": {"remarks": ["HSE06's highest filled and lowest empty levels at Γ, which may be a defect's, lie 4.79, 4.91, 4.88, 4.70 eV apart in the cells. It puts the six levels on each side of the gap 1.09 eV further apart, on average, than r²SCAN does.", "Tauc's line is fitted to the cells' mean r²SCAN spectrum of independent electrons, raised by that much, where α is 30,000 to 200,000 cm⁻¹. α first reaches 10,000 cm⁻¹ at 5.20 eV and 100,000 cm⁻¹ at 5.75 eV.", "The cells' own indices are 1.892, 1.954, 1.922, 1.899, and those cells' mean density is 6.276 g/cm³."]}, "run_times": ["melt and quench on the learned potential PET-MAD-S 1.6 (with VASP's single points, to correct its pressure), 6 runs (96 to 103 atoms): 7,665 to 8,490 s each on 4 vCPUs (AMD EPYC).", "r²SCAN+rVV10 relaxation in VASP, 6 runs (96 to 103 atoms): 441 to 2,565 s each on 16 vCPUs (AMD EPYC).", "r²SCAN response to a field in VASP, 4 runs (96 to 103 atoms): 2,294 to 2,976 s each on 16 vCPUs (AMD EPYC).", "r²SCAN+rVV10 force constants in VASP, 4 runs (96 to 103 atoms): 744 to 1,213 s each on 16 vCPUs (AMD EPYC).", "r²SCAN+rVV10 elastic constants in VASP, 6 runs (96 to 103 atoms): 1,038 to 4,842 s each on 16 vCPUs (AMD EPYC, Intel Xeon).", "HSE06 levels in VASP, 4 runs (96 to 103 atoms): 330 to 444 s each on 16 vCPUs (AMD EPYC).", "r²SCAN optical spectrum in VASP, 4 runs (96 to 103 atoms): 500 to 1,255 s each on 16 vCPUs (AMD EPYC)."]}